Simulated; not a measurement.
{"formula": "Ca2Cu3Si", "space_group": "Cm", "property": "surface energy and work function", "of": {"face": "(0 0 1)", "terminations": ["Ca, with Cu at 0.32 Å and Cu at 1.09 Å beneath it as cut", "Ca, with Cu at 0.31 Å and Si at 1.07 Å beneath it as cut"]}, "method": {"name": "r²SCAN on a slab", "program": "dft", "known_error": "In our r²SCAN tests, work functions were 0.2 eV too low on average and up to 0.7 (37 faces of 16 crystals), and five elements' mean surface energies within 21% of measurement; compounds' are untested."}, "notes": ["The surface stress is rough: in our test on one face of a metal, it went from 0.8 to 1.9 N/m with the mesh and the thickness.", "The cut breaks 23.3 Ca–Cu (3.02 to 3.29 Å), 14.0 Ca–Ca (3.52 to 3.56 Å), 4.7 Ca–Si (3.00 Å) and 4.7 Cu–Cu (2.74 Å) bonds per nm², for the two new faces together.", "The slab's two sides differ, so its energy and stress are their means, and any pair of numbers is in the order of the terminations.", "The slab is bare and stoichiometric. A learned potential (PET-OMat) chose its cut and starting positions, from which r²SCAN relaxed it, with its middle held. A reconstruction may have been missed, and no other thickness was tried."], "caution": "The crystal's structure or ground state is in some doubt; see the notes after the results.", "values": {"mean_surface_energy_J_per_m2": 0.7, "work_function_eV": [2.79, 2.5], "mean_tensile_surface_stress_averaged_over_directions_N_per_m": 0.9, "outer_atoms_move_out_from_slab_middle_A": [{"Ca": 0.12}, {"Ca": 0.06}]}, "structure": {"cell": {"a": 10.005, "b": 4.292, "c": 7.105, "beta": 134.02}, "sites": [["Ca", "2a", 0, 0, 0], ["Ca", "2a", 0.1121, 0, 0.6218], ["Cu", "2a", 0.3779, 0, 0.5606], ["Cu", "2a", 0.406, 0, 0.2132], ["Cu", "2a", 0.7227, 0, 0.0617], ["Si", "2a", 0.7252, 0, 0.4127]], "relaxed_in": "r²SCAN", "starting_structure": "a calculated one from the Alexandria database", "slab": {"atoms": 18, "thickness_A": 15.3, "surface_cell": {"a": 4.29, "b": 5.44, "gamma": 113.2}}}, "ground_state": {"method": "r²SCAN", "program": "dft", "energy_above_hull_meV_per_atom": 48, "magnetic_order": "none"}, "notes_on_the_results": {"notes": ["The remaining notes are on the crystal's structure and ground state.", "Another structure of this formula, one built by analogy with a form of Mg₂Cu₃Si, in space group P6_3/mmc, lies 7 meV per atom below the crystal."]}, "run_times": {"this_property": ["The learned potential PET-OMat, first guess at the structure, which DFT may not use (6 atoms): 9 s on 4 vCPUs (AMD EPYC).", "The learned potential PET-OMat, screening and relaxations of candidate slabs, 3 runs (at most 112 atoms): from 26 s (1 face) to 2.6 min (15 faces) on 16 vCPUs (AMD EPYC), summing to 3.8 min.", "r²SCAN relaxation in a fixed cell, 3 runs (cell with vacuum): from 25 s (18 atoms, 81 k-points, 4 steps) to 55 s (30 atoms, 36 k-points, 5 steps) on 16 vCPUs, summing to 2.1 min.", "r²SCAN single point, 6 runs: from 22 s (6 atoms, 13×13×13 k-mesh) to 64 s (6 atoms, 1,984 k-points) on 16 vCPUs, summing to 4.1 min.", "Together these used 2.7 vCPU-hours.", "These runs were for 3 cuts of its faces together."]}}